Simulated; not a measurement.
{"step": "CHOH* → COH* + H*", "face": "Mo(111)", "about": "Part of a network of reactions for the thermal atomic layer deposition of Mo on itself. The slab was cut from the crystal at rev-vdW-DF2's lattice (a = 3.149 Å), and is 9.7 Å thick, with its lowest 50% of atoms held. In rev-vdW-DF2 its surface energy is 8% above that of the lowest face that was tried, (110). In rev-vdW-DF2's tests of this slab with Cl, CO and an adatom, a finer k-mesh than the energies' moved an energy of adsorption by up to 0.03 eV (1.5%), a wider cell (where the site was the same) by 0.010 eV (0.6%), and more held layers by 0.06 eV (3.7%), where the percentages are of those energies' mean size.", "method": "Plane-wave PAW DFT in our DFT code. rev-vdW-DF2 made the structures and vibrations, from starts that learned potentials proposed, and r²SCAN+rVV10, optB88-vdW and RPBE are single points on those structures. optB88-vdW is close kin to rev-vdW-DF2, so their agreement shows little, and RPBE has no dispersion, so it binds large fragments too weakly. A star marks what is adsorbed. Each fragment is alone in its cell on a clean face, where a film that grows is crowded and rough. Energies are electronic, with no zero-point energy unless they say so. The slab is Mo84, with its lowest 42 atoms held, in a cell of 1.20 nm² by 25 Å, with a dipole correction. Its k-mesh is 2×2 shifted for structures and 3×3 shifted for energies, which are extrapolated from a Gaussian smearing of 0.2 eV. Each energy had a search for lower electronic states. rev-vdW-DF2's also tested for a magnet, and the other methods have spin only where it found one. Wavenumbers are with the slab held still, so by the reduced mass the stretch of a bond to one of its atoms is too low, by up to about half where that atom is much the lighter. Reactants and products are each at their lowest found, and apart, from runs that aren't among those timed here. Atoms count as bonded within 1.22 times the sum of their covalent radii plus 0.1 Å, and hollows of different stacking aren't told apart.", "search": "The learned potential PET-MAD began 18 scans and 40 guesses with the bonds half made, and refined the lowest, which it also tried at 24 other places. Another learned potential climbed from 32 copies of the lowest tops. DFT tried 2 of the lowest paths, and a lower one may exist. Moves between sites and conformers are taken to be faster than the step. One calculator jumped between all these structures, which is the likely cause of any warning on its trajectory's energy.", "known_errors": ["Against 15 barriers of small molecules on Ru, Rh, Ir and NiAl, derived from measurements (three are those of functionals that match molecular beams, one of them RPBE), the mean absolute error was 0.41 eV (46% of the mean size) in rev-vdW-DF2, 0.50 (55%) in r²SCAN+rVV10, 0.35 (39%) in optB88-vdW and 0.16 (18%) in RPBE. On average rev-vdW-DF2 put the 7 from the gas 0.56 eV (77%) too low, the 5 splittings on the surface 0.29 eV (31%) too low and the 3 recombinations 0.28 eV (22%) too high. In rev-vdW-DF2, 29 differences between them of over 0.2 eV (0.87 on average) were 58% off, and 86% had the right sign. So rev-vdW-DF2 missed our pass mark (0.2 eV and 25%, with differences under 50% off and 85% right in sign). RPBE met it. Trends between faces are barely tested. No measured case had a halogen, a precursor or a large ligand, or was on Mo or a silicide.", "A random 162 steps were searched again on PET-MAD alone, about three times as hard and from another seed. In rev-vdW-DF2 its top was over 0.1 eV lower (about 14% of a typical barrier) in 24, and that much higher in 11. Only 10 of the lower ones were converged saddles that lead to the products, and those were at most 0.5 eV lower.", "As a test of the program alone, VASP made r²SCAN+rVV10 single points on the same structures for 1099 steps of smaller fragments without spin. Its barriers differed from our DFT code's by a mean 0.004 eV (0.6% of their mean size), and by at most 0.03."], "outcome": "The top is a saddle that was converged on DFT's forces, with a negative curvature along its mode. DFT relaxations from its two sides gave the structures before and after it. Those could stop at 0.05 eV/Å, so either may be a shelf and no true minimum.", "top_above_the_reactants_eV": {"rev-vdW-DF2": 0.35, "r²SCAN+rVV10": 0.33, "optB88-vdW": 0.49, "RPBE": 0.5, "range": "0.17 eV, 41% of their mean size (0.16 eV without RPBE)"}, "reaction_energy_eV": {"rev-vdW-DF2": -0.52, "r²SCAN+rVV10": -0.6, "optB88-vdW": -0.45, "RPBE": -0.41, "range": "0.19 eV, 38% of their mean size (0.15 eV without RPBE)", "signs": "agree"}, "rates": {"about": "By transition-state theory, at kT/h over the highest in free energy of the top and the two sides, with no tunnelling, diffusion or count of equivalent paths. Where two fragments meet, a constant is per site, and is to be multiplied by both coverages. The adsorbate's atoms vibrate harmonically on a rigid slab, with imaginary modes and those under 50 cm⁻¹ raised to that, which understates the entropy of what is loosely bound.", "°C": [200, 300, 400], "forward": {"rev-vdW-DF2_zero_point_change_to_the_top_eV": -0.15, "rev-vdW-DF2_prefactor_over_the_top_at_300_°C_per_s": "6.3e+12", "log10_rate_constant_per_s": {"rev-vdW-DF2": [10.6, 11.0, 11.4], "r²SCAN+rVV10": [10.8, 11.2, 11.5], "optB88-vdW": [9.1, 9.8, 10.3], "RPBE": [9.0, 9.8, 10.3], "range": [1.8, 1.4, 1.2], "range_without_RPBE": [1.7, 1.4, 1.2]}}, "backward": {"rev-vdW-DF2_zero_point_change_to_the_top_eV": -0.04, "rev-vdW-DF2_prefactor_over_the_top_at_300_°C_per_s": "5.9e+12", "log10_rate_constant_per_s": {"rev-vdW-DF2": [3.9, 5.5, 6.6], "r²SCAN+rVV10": [3.3, 5.0, 6.2], "optB88-vdW": [3.2, 4.9, 6.1], "RPBE": [3.6, 5.2, 6.4], "range": [0.7, 0.6, 0.5], "range_without_RPBE": [0.7, 0.6, 0.5]}}}, "in_rev-vdW-DF2": {"apart": {"CHOH*": "C to 3 Mo; O to 1 Mo", "COH*": "C to 4 Mo; O to 1 Mo", "H*": "H to 2 Mo"}, "along_the_path": {"before": {"eV_against_the_top_on_the_structures_mesh": -0.05, "parting_C1–H2_Å": 1.17, "bonded": "C to 4 Mo; H to 1 Mo; O to 1 Mo"}, "top": {"eV_against_the_top_on_the_structures_mesh": 0.0, "parting_C1–H2_Å": 1.39, "bonded": "C to 4 Mo; H to 2 Mo; O to 1 Mo"}, "after": {"eV_against_the_top_on_the_structures_mesh": -0.94, "parting_C1–H2_Å": 3.11, "bonded": "C to 4 Mo; H to 2 Mo; O to 1 Mo"}}, "at_the_top": {"bonds_to_the_slab_Å": {"C1–Mo(s)": [2.1, 2.23, 2.25, 2.31], "H2–Mo(s)": [2.0, 2.04], "O3–Mo(s)": [2.28]}, "own_bonds_Å": {"C1–H2": 1.39, "C1–O3": 1.45, "O3–H4": 0.99}, "bader_charge_e": -1.08, "bader_charges_e": {"C1": -0.44, "H2": -0.13, "O3": -1.04, "H4": 0.53}, "work_function_eV": {"clean": 4.27, "with_it": 4.24}, "d_band_centre_of_the_bonded_atoms_when_clean_eV": -0.17, "largest_move_of_a_slab_atom_Å": 0.18, "wavenumbers_cm-1": "658i 174 262 330 358 491 513 669 847 1148 1217 3307", "structure_Å": "C1 0.00 0.00 0.57; H2 -0.24 -1.36 0.46; O3 -0.75 0.33 1.77; H4 -1.40 -0.40 1.94; Mo(s) -0.74 -0.81 -1.40; Mo(s) 1.09 1.27 -0.69; Mo(s) -1.62 1.58 0.07; Mo(s) 1.76 -1.27 0.04"}}, "run_times": ["a search for a fragment's poses with the learned potential PET-MAD (88 atoms): 440 s on 16 vCPUs (Intel Xeon).", "a search for a step's saddles with the learned potential PET-MAD (88 atoms): 467 s on 16 vCPUs (AMD EPYC).", "rev-vdW-DF2 search for a saddle and its ends in our DFT code, with the learned potential PET-MAD choosing the steps (88 atoms): 1,095 s on 16 vCPUs (Intel Xeon).", "rev-vdW-DF2 relaxation of a slab in our DFT code (84 atoms): 71 s on 16 vCPUs (Intel Xeon).", "rev-vdW-DF2 single point on a slab in our DFT code, with a search for lower electronic states, 3 runs (84 to 88 atoms): 55 to 1,324 s each on 16 vCPUs (AMD EPYC, Intel Xeon).", "r²SCAN+rVV10 single point on a slab in our DFT code, with a search for lower electronic states, 2 runs (84 to 88 atoms): 183 to 240 s each on 16 vCPUs (AMD EPYC).", "optB88-vdW single point on a slab in our DFT code, with a search for lower electronic states, 2 runs (84 to 88 atoms): 81 to 118 s each on 16 vCPUs (AMD EPYC, Intel Xeon).", "RPBE single point on a slab in our DFT code, with a search for lower electronic states, 2 runs (84 to 88 atoms): 146 to 168 s each on 16 vCPUs (Intel Xeon).", "searches for saddles and their ends with a learned potential, and not DFT (88 atoms): 19 s on one shared H100.", "rev-vdW-DF2 force constants of an adsorbate by finite differences in our DFT code (88 atoms): 1,093 s on 16 vCPUs (Intel Xeon)."]}